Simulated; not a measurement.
{"molecule": "TaF4(NCO)", "what": "The cross section and rate for the ionisation of tetrafluoro(isocyanato)tantalum by electrons, with its polarisability, in the gas", "formula": "CF4NOTa", "ligands": {"NCO": "isocyanato"}, "about": "Each species is calculated as one molecule in vacuum, in its lowest form found. Molecules are chosen to fill series, and some have never been made.", "series": ["The ions of TaF4X, in the gas"], "method": {"structure": "The lowest form found of the neutral, a singlet, from starts that the learned potential OrbMol-v2 proposed. It was relaxed in ωB97X-D3(BJ), in PySCF.", "cross_section": "The binary-encounter-Bethe (BEB) model of Kim and Rudd (Phys. Rev. A 50, 3954), a formula with no fitted constant, on the binding and kinetic energies of Hartree–Fock orbitals from PySCF 2.15.1. Those are in def2-TZVP. The level with the largest share (100%) of the orbital that ωB97X-D3(BJ)'s ion lacks is moved to ωB97M-V's vertical ionisation energy, as is any that lies above that, and the others keep Hartree–Fock's energies, which are often too deep. The rates depend strongly on those levels, so they're rougher than the peak. It's the total over all the ions that a collision gives, but leaves out excitation followed by autoionisation. Orbitals of like energies are listed together. Atoms beyond Ne have that basis uncontracted, and SBKJC core potentials, after Huo and Kim (Chem. Phys. Lett. 319, 576). Ionisation from those cores is left out.", "on_G₀W₀'s_levels": "The same sum, on ωB97X-D3(BJ)'s orbitals in that basis, with their binding energies from PySCF's G₀W₀ (density-fitted, by analytic continuation), and with no level moved. Each estimates a band of the photoelectron spectrum, without spin–orbit coupling, though beyond about 20 eV a real band often breaks up into satellites. Levels that DFT puts deeper than 40 eV only keep DFT's energies, and are marked so. A level's make-up is Löwdin's, in the free atoms' orbitals.", "dipole_and_polarisability": "ωB97M-V without its VV10 term, in PySCF, with all electrons in x2c-TZVPPall and diffuse functions. The polarisability is the electronic part alone, from the dipole in small static fields."}, "checks_against_measurements": ["On 1 measured peak cross section of a transition metal's compound, BEB on Hartree–Fock's levels is off by 0.30 Å² (2.0%), but that is too few to judge. BEB on G₀W₀'s levels is off by 9.7%.", "The rates, and the cross sections away from the peak, aren't checked.", "On 23 measured first photoelectron bands of transition metals' compounds (mostly closed shells), G₀W₀ is off by a mean of 0.25 eV (2.6%) and at most 0.7 eV, which passes the limit of 5% that was set beforehand. Their deeper levels aren't checked.", "On 16 measured polarisabilities (of hydrides, halides, three metallocenes and OsO4), ωB97M-V is off by a mean of 0.31 Å³ (3.6%), which passes the limit of 6% that was set beforehand, as do its trends. It had no case like this one, so this counts as unchecked."], "vertical_ionisation_energy_eV": {"ωB97M-V": 12.25, "PBE0-D3(BJ)": 12.15, "r²SCAN-D4": 11.92, "B2GP-PLYP-D3(BJ)": 12.38, "CCSD(T)": 12.31}, "Hartree–Fock_orbitals_[binding_eV,kinetic_eV,electrons]": [[13.7, 52.9, 2, "moved to the ionisation energy"], [13.8, 50.5, 2], [17.5, 88.9, 4], [17.9, 82.6, 6], [18.7, 81.0, 4], [18.9, 50.8, 2], [18.9, 56.2, 2], [19.5, 67.9, 2], [20.0, 75.7, 6], [20.6, 71.6, 4], [22.1, 61.8, 2], [35.0, 60.0, 2], [41.3, 75.7, 2], [42.0, 107.9, 2], [43.3, 105.2, 6], [54.8, 47.7, 6], [93.5, 36.2, 2], [311.8, 435.9, 2], [425.2, 601.7, 2], [562.2, 794.4, 2], [716.1, 1013.4, 8]], "BEB_cross_section_Å²": {"15 eV": 0.223, "20 eV": 1.04, "30 eV": 4.26, "50 eV": 7.88, "70 eV": 9.51, "100 eV": 10.3, "200 eV": 9.56, "500 eV": 6.35, "1000 eV": 4.05}, "its_peak": {"eV": 116, "Å²": 10.4}, "BEB_rate_coefficient_for_Maxwellian_electrons_m³_per_s": {"kT = 2 eV": {"value": 3.3e-17, "with_the_methods'_highest_and_lowest_ionisation_energies": [3.1e-17, 3.7e-17]}, "kT = 3 eV": {"value": 4.5e-16, "with_the_methods'_highest_and_lowest_ionisation_energies": [4.4e-16, 4.8e-16]}, "kT = 5 eV": {"value": 4.9e-15, "with_the_methods'_highest_and_lowest_ionisation_energies": [4.8e-15, 5.1e-15]}, "kT = 10 eV": {"value": 4e-14, "with_the_methods'_highest_and_lowest_ionisation_energies": [4e-14, 4.1e-14]}}, "on_G₀W₀'s_levels": {"G₀W₀_levels_[binding_eV,kinetic_eV,electrons,make-up]": [[12.6, 56.4, 4, "54% N 2p, 34% O 2p"], [14.8, 91.4, 2, "99% F 2p"], [15.2, 87.2, 6, "98% F 2p"], [15.5, 83.8, 2, "91% F 2p"], [16.1, 82.4, 4, "94% F 2p"], [16.8, 70.7, 4, "62% F 2p"], [17.2, 48.4, 2, "30% O 2p, 30% C 2p"], [17.3, 55.1, 2, "26% F 2p, 23% C 2p"], [17.4, 69.6, 2, "78% F 2p, 21% Ta 5d"], [17.4, 79.5, 2, "86% F 2p"], [17.8, 78.5, 2, "78% F 2p"], [18.2, 69.0, 2, "55% O 2p"], [19.3, 59.8, 2, "40% N 2p"], [29.8, 61.5, 2, "45% N 2s, 26% C 2p"], [35.3, 76.9, 2, "55% O 2s"], [36.0, 110.3, 2, "96% F 2s"], [37.0, 106.7, 6, "87% F 2s"], [49.1, 46.8, 6, "95% Ta 5p", "DFT's"], [83.4, 36.6, 2, "97% Ta 5s", "DFT's"], [284.7, 435.2, 2, "99% C 1s", "DFT's"], [393.7, 601.2, 2, "100% N 1s", "DFT's"], [525.5, 793.7, 2, "100% O 1s", "DFT's"], [674.3, 1012.9, 8, "100% F 1s", "DFT's"]], "BEB_cross_section_Å²": {"15 eV": 0.273, "20 eV": 2.09, "30 eV": 6.0, "50 eV": 10.1, "70 eV": 11.9, "100 eV": 12.6, "200 eV": 11.4, "500 eV": 7.45, "1000 eV": 4.72}, "its_peak": {"eV": 108, "Å²": 12.6}, "BEB_rate_coefficient_for_Maxwellian_electrons_m³_per_s": {"kT = 2 eV": 5.3e-17, "kT = 3 eV": 7.5e-16, "kT = 5 eV": 7.7e-15, "kT = 10 eV": 5.7e-14}, "agreement": "Its first level, at 12.45 eV, is 2% above ωB97M-V's vertical ionisation energy. Its peak is 22% above that on Hartree–Fock's levels, and its rate at kT = 3 eV is 65% above theirs."}, "in_ωB97M-V": {"dipole_moment_D": 0.74, "mean_polarisability_Å³": 9.4}, "atoms_in_ωB97X-D3(BJ)_Å": "Ta 0.000 0.000 0.000; F -1.307 -1.066 -0.775; F 1.166 -0.527 -1.381; F 0.365 1.766 -0.441; F -1.306 0.631 1.200; O 2.395 -1.778 3.109; C 1.753 -1.301 2.272; N 1.084 -0.804 1.400", "run_times": ["ωB97X-D3(BJ) relaxations of a neutral species, with its vibrations, and its single points in four functionals and with spin–orbit coupling, and its ions at that structure, its Hartree–Fock orbitals and its dipole in small fields, in PySCF (8 atoms): 658 s on 8 vCPUs (AMD EPYC).", "ωB97X-D3(BJ) single points of a neutral and its cation, with the neutral's Hartree–Fock orbitals and G0W0 levels, in PySCF (8 atoms): 77 s on 8 vCPUs (Intel Xeon)."]}